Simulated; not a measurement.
{"formula": "Hf4Pd2In5", "space_group": "P2/m", "property": "orbital make-up of the electronic states", "method": {"name": "r²SCAN, with Löwdin's projections of the states", "program": "our DFT code", "known_error": "In our tests on 61 crystals, our DFT code and VASP agreed within 0.05 eV on a centre and 1 point on a share nine times in ten, but another choice of orbitals often changes a share by 10 to 60% of itself, and typically moves a centre by 0.1 eV, or by 0.3 for an early metal's d and 0.7 for a metal's p."}, "notes": ["Our DFT code projects the states on free atoms' orbitals, made orthogonal by Löwdin's method, and our own script averages over energy, so counts and shares are approximate.", "A shell's centre is the mean energy of the middle 80% of its filled states, over all its element's atoms, and its marks are the means around their 10% and 90% points. Its count includes its share of the bonds, so a formally empty shell has one too.", "Energies are from the Fermi level, and states are counted down to −12 eV, or −17 for Hf 5d, In 5s and In 5p. A shell may have gaps between its marks, so its centre is a mean and needn't be a level. Weight in a distant band can pull a mark far out, and the centre too.", "Densities of states are of both spins, and are converged to about 5%, except beside narrow peaks and in dips. Those at the Fermi level are averaged over about 0.1 eV, so beside a steep edge they take in its tail.", "The rest of the states lies in shells that aren't named, such as most elements' outer s, or in no orbital, as between the atoms. Most metals' empty p shells aren't projected on, so their neighbours' counts and shares take in part of that weight.", "These states are calculated without spin–orbit coupling, which would split Hf 5d and In 5p."], "values": {"filled_shells": {"Hf 5d": {"electrons_per_atom": 3.0, "centre_eV": -2.42, "lower_mark_eV": -5.7, "upper_mark_eV": -0.4}, "Pd 4d": {"electrons_per_atom": 9.1, "centre_eV": -4.31, "lower_mark_eV": -5.4, "upper_mark_eV": -2.8}, "In 5s": {"electrons_per_atom": 1.1, "centre_eV": -6.07, "lower_mark_eV": -8.8, "upper_mark_eV": -2.5}, "In 5p": {"electrons_per_atom": 2.2, "centre_eV": -3.17, "lower_mark_eV": -7.2, "upper_mark_eV": -0.8}}, "states_at_the_fermi_level_per_eV_per_atom": 0.5, "mean_states_per_eV_per_atom_in_ranges_from_the_fermi_level": {"−1.5 to 0 eV": 0.54, "−0.3 to 0 eV": 0.41, "0 to 0.3 eV": 0.67, "0 to 1.5 eV": 0.55}, "shares_at_the_fermi_level_percent": {"Hf 5d": 63, "In 5p": 18, "Pd 4d": 9, "In 5s": 3, "the rest": 6}, "states_at_the_fermi_level_per_eV_per_atom_of_its_element": {"Hf 5d": 0.86, "Pd 4d": 0.24, "In 5s": 0.037, "In 5p": 0.2}}, "structure": {"cell": {"a": 7.564, "b": 3.259, "c": 9.328, "beta": 93.76}, "sites": [["Hf", "2m", 0.2776, 0, 0.5667], ["Hf", "2m", 0.3094, 0, 0.139], ["Pd", "2n", 0.4211, 0.5, 0.3647], ["In", "1b", 0, 0.5, 0], ["In", "2n", 0.0396, 0.5, 0.329], ["In", "2n", 0.3425, 0.5, 0.8586]], "relaxed_in": "r²SCAN", "starting_structure": "a calculated one from the Alexandria database"}, "ground_state": {"method": "r²SCAN", "program": "our DFT code", "energy_above_hull_meV_per_atom": 38, "magnetic_order": "none"}, "notes_on_the_results": {"notes": ["Within 1.5 eV of the Fermi level the density of states, per eV and atom and averaged over about 0.1 eV, is highest (0.76) at the upper end of that range. Within 1.5 eV of the Fermi level it is lowest (0.35) at +0.65 eV."]}, "run_times": {"this_property": ["Our DFT code, r²SCAN single point with density of states (11 atoms, 220 k-points, 1,260-point k-mesh for the density of states): 73 s on 16 vCPUs (AMD EPYC)."]}}